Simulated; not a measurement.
{"formula": "Cs3Rb3MnCl8", "space_group": "R-3m", "property": "relaxed structure and formation energy", "method": {"name": "r²SCAN+U+rVV10 (U = 1.7 eV on Mn)", "program": "dft", "known_error": "On oxides and halides with a U in our tests, it missed measured formation enthalpies by 0.03 eV per atom and volumes by 2% on average. Its competing phases and elements may have used any of our builds. Put on one zero, their energies agreed within 0.13 meV per atom in nine of ten, but about one magnetic run in fifty ended in another state."}, "notes": ["A learned potential took the relaxation's first steps, and DFT finished it. No distortion of lower symmetry was looked for, except any that an order of spins or orbitals brings, so the crystal may be unstable against one.", "The hull is built from a list of measured and predicted phases of these elements, in the same method. Most of those were relaxed by a learned potential and then loosely by DFT, which in a few left the potential's cell as it was.", "The energies of the metals with a U, and of O₂, F₂ and Cl₂, each have a shift that is fitted to measured formation enthalpies.", "A label such as Cl1 counts that element's sites, in the structure's order.", "The formation energy is relative to bcc Cs, bcc Rb, Mn's fitted energy and Cl₂'s fitted energy.", "Our list of phases has no other structure of this formula, so none was compared.", "In our tests on five chlorides and bromides, the gap in r²SCAN with a U was up to 1.5 eV too narrow.", "r²SCAN+U+rVV10 can choose the wrong magnetic order, or give one to a crystal that really has none."], "caution": "Some of these results are doubtful; see the notes after them.", "structure": {"cell": {"a": 9.168, "c": 23.548}, "sites": [["Cs", "9d", 0.5, 0, 0.5], ["Rb", "9e", 0.5, 0, 0], ["Mn", "3a", 0, 0, 0], ["Cl", "6c", 0, 0, 0.256], ["Cl", "18h", 0.1344, 0.8656, 0.0632]], "relaxed_in": "r²SCAN+U+rVV10 (U = 1.7 eV on Mn)", "before_relaxation": {"source": "a calculated one from the Alexandria database", "space_group": "R-3m", "cell": {"a": 9.38, "c": 23.787}, "sites": [["Cs", "9d", 0.5, 0, 0.5], ["Rb", "9e", 0.5, 0, 0], ["Mn", "3a", 0, 0, 0], ["Cl", "6c", 0, 0, 0.2555], ["Cl", "18h", 0.1325, 0.8675, 0.0628]]}}, "values": {"formation_energy_eV_per_atom": -2.102, "energy_above_hull_meV_per_atom": 59, "band_gap_eV": 3.95, "gap_is_direct": false, "least_direct_gap_eV": 3.97, "density_g_per_cm3": 2.89, "volume_Å3_per_atom": 38.09, "magnetic_order": "ferromagnetic", "kind_of_order_is_decided_in_this_method": false, "net_moment_μB_per_formula_unit": 5.0, "dimensions_of_bonding": 3, "is_polar": false, "nearest_neighbours_Å": {"Mn–Cl": 2.6, "Rb–Cl": 3.21, "Cs–Cl": 3.38}, "neighbours": {"Cs": "6 Cl (2 at 3.38 and 4 at 3.44 Å)", "Rb": "6 Cl (2 at 3.21 and 4 at 3.29 Å) [RbCl₆ octahedron, angles 68 to 112°]", "Mn": "6 Cl at 2.60 Å [MnCl₆ octahedron]", "Cl1": "3 Rb at 3.21 Å and 3 Cs at 3.38 Å", "Cl2": "1 Mn at 2.60 Å, 2 Rb at 3.29 Å and 2 Cs at 3.44 Å"}, "lowest_mixture_of_other_formulas": [{"formula": "Cs2MnCl4", "space_group": "I4/mmm", "share_of_atoms": 0.467, "formation_energy_eV_per_atom": -2.071, "structure_is_from": "the Materials Project"}, {"formula": "RbCl", "space_group": "Pm-3m", "share_of_atoms": 0.4, "formation_energy_eV_per_atom": -2.226, "structure_is_from": "the Materials Project"}, {"formula": "CsCl", "space_group": "Pm-3m", "share_of_atoms": 0.133, "formation_energy_eV_per_atom": -2.285, "structure_is_from": "the Materials Project"}], "energy_above_that_mixture_meV_per_atom": 59}, "notes_on_the_results": {"notes": ["The RbCl in the mixture lies 5 meV per atom below its usual form, which is in space group Fm-3m (COD 9009736).", "The magnetic order is undecided, since the lowest states are too close to rank with confidence. The spins lie 9.2 Å or more apart and hardly couple, so they would be paramagnetic at all but the lowest temperatures.", "The gap depends on the order: in r²SCAN+U+rVV10 and on the same k-points, another state, with opposed spins and no net moment, has a gap that is 0.08 eV wider.", "Occupations of the d shells' natural orbitals, out of 1 for each spin, with U = 1.7 eV on Mn: Mn, majority 1.00 × 5 and minority 0.08 × 2, 0.02 × 3.", "The band gap is indirect, from the zone-boundary point k = (0, 0.5, 1) to Γ. Both edges of the gap belong to the majority spin. The least direct gap within one spin lies at Γ. Here k is in the reciprocal axes of the conventional cell."]}, "run_times": {"relaxation_and_ground_state": ["The learned potential PET-OMat, first guess at the structure, which DFT may not use (15 atoms): 9 s on 4 vCPUs (Intel Xeon).", "r²SCAN+U+rVV10 single point, 3 runs (15 atoms, spin-polarised): from 14 s (16 k-points, light settings) to 34 s (16 k-points) on 4 vCPUs (Intel Xeon), summing to 76 s.", "r²SCAN+U+rVV10 single point, 3 runs (30 atoms, spin-polarised, light settings): from 10 s (8 k-points) to 18 s (16 k-points) on 16 vCPUs (Intel Xeon), summing to 39 s.", "r²SCAN+U+rVV10 relaxation, 3 runs (spin-polarised): from 12 s (15 atoms, 16 k-points, 5 steps) to 35 s (30 atoms, 32 k-points, 2 steps) on 16 vCPUs (Intel Xeon), summing to 68 s.", "r²SCAN+U+rVV10 single point with band energies, 2 runs (15 atoms, 4×4×4 k-mesh, spin-polarised): 21 s (bands at 21 k-points) and 25 s (bands at 30 k-points) on 16 vCPUs (Intel Xeon).", "Together these used 46 vCPU-minutes."]}}